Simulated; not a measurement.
{"formula": "LaCoAg", "space_group": "Pmma", "property": "magnetic ground state among collinear orders", "method": {"name": "r²SCAN", "program": "dft", "known_error": "On metals of V to Ni other than oxides and halides in our tests, it told rightly whether a magnet has a net moment or is an antiferromagnet in 82 of 96, made strong magnets' net moments 14% too large on average, and gave moments to 13 of 22 that have no magnetic order. Its competing phases and elements may have used any of our builds. Put on one zero, their energies agreed within 0.13 meV per atom in nine of ten, but about one magnetic run in fifty ended in another state."}, "notes": ["The moments are spins alone, and a site's is that within a sphere whose radius is about 0.4 of its atom's shortest bond.", "r²SCAN puts the magnetic metals Cr, Fe and Co too low in energy beside many of their compounds, so one that has been made can seem unstable, most of all where that element is among its competing phases.", "Plain r²SCAN's moments in the antiferromagnetic metals that we tested were about right where the measured ones are large, but 1 to 2 μB too high where those are about 2 μB or less. Plain r²SCAN also gives moments, small or large, to many metals that have no magnetic order."], "caution": "Some of these results are doubtful; see the notes after them.", "values": {"magnetic_order": "antiferromagnetic", "kind_of_order_is_decided_in_this_method": true, "net_moment_μB_per_formula_unit": 0.0, "site_moments_μB": {"Co": [1.61, -1.61]}, "list_of_orders": [{"order": "the ground state's order (spins opposed in none of the Co–Co pairs at 2.29 Å, all at 4.09 Å and all at 7.36 Å)", "energy_meV_per_magnetic_atom": -31}, {"order": "spins opposed in none of the Co–Co pairs at 2.29 Å, all at 4.09 Å and none at 7.36 Å", "energy_meV_per_magnetic_atom": -17.7}, {"order": "parallel spins, with some smaller moments reversed", "energy_meV_per_magnetic_atom": 0}, {"order": "spins opposed in none of the Co–Co pairs at 2.29 Å, none at 4.09 Å and all at 7.36 Å", "energy_meV_per_magnetic_atom": 5.7}, {"order": "spins opposed in all of the Co–Co pairs at 2.29 Å, all at 4.09 Å and none at 7.36 Å (0.2 μB on Co)", "energy_meV_per_magnetic_atom": 272}]}, "structure": {"cell": {"a": 4.217, "b": 4.087, "c": 7.941}, "sites": [["La", "2e", 0.25, 0, 0.2137], ["Co", "2f", 0.25, 0.5, 0.9439], ["Ag", "2f", 0.25, 0.5, 0.6081]], "relaxed_in": "r²SCAN", "starting_structure": "a calculated one from the Alexandria database"}, "ground_state": {"method": "r²SCAN", "program": "dft", "energy_above_hull_meV_per_atom": 82}, "notes_on_the_results": {"notes": ["By their coarse meshes of k-points, the list's energies can be several meV off.", "The crystal's relaxation began in space group Cmcm with 6 atoms in the primitive cell, and didn't keep that symmetry.", "Spins are parallel out to 2.29 Å, and opposed in all of the Co–Co pairs at 4.09 Å and in none at 4.22 Å. The spins form alternating (011) layers, 3.6 Å apart.", "This is the lowest state found from 27 collinear starts. The list's distances and energies, per Co, are from rougher runs with fewer k-points, on one structure close to the final one. With the two compared states relaxed and with the full k-points, this state lies 33 meV per Co below parallel spins. The list leaves out further states, from +173 up.", "Parallel spins gain 42 meV per Co by a distortion that changes the crystal's symmetry, to which an opposed order led, and the comparison allows for that."]}}